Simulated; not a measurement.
{"formula": "Li2MgTiO4", "space_group": "I-4m2", "property": "effective masses", "method": {"name": "r²SCAN without spin–orbit coupling or phonons, as the bare bands' conductivity masses, averaged over each edge's carriers at 300 K", "program": "The DFT code and BoltzTraP2 26.3.1", "known_error": "In our tests against HSE06 with spin–orbit coupling, r²SCAN's mean masses were 8% off for the electrons of 12 semiconductors and 13% off for the holes of nine, which were mostly too light."}, "notes": ["A carrier's mass is the harmonic mean over directions.", "The distance to the next band is the least at one k-point, among the states within 0.1 eV of the edge.", "Values are capped at 50 mₑ. A heavier mass is only rough, and the interpolation's noise can make it far too light.", "Coordinates of k are in the reciprocal axes of the conventional cell.", "The remaining notes are on the crystal's structure and ground state.", "The gap in r²SCAN is typically 20 to 30% too narrow, by our tests."], "structure": {"cell": {"a": 4.033, "c": 8.719}, "sites": [["Li", "2a", 0, 0, 0], ["Li", "2c", 0, 0.5, 0.25], ["Mg", "2b", 0, 0, 0.5], ["Ti", "2d", 0, 0.5, 0.75], ["O", "4e", 0, 0, 0.2585], ["O", "4f", 0, 0.5, 0.5306]], "relaxed_in": "r²SCAN", "starting_structure": "a calculated one, made by putting other elements into a structure from the Materials Project or the Crystallography Open Database and relaxing it with the learned potential PET-OMat"}, "values": {"electron_mass_mₑ": 0.85, "electron_masses_by_direction_mₑ": {"in the ab plane": 0.57, "along c": "over 50"}, "electron_density_of_states_mass_mₑ": 2.2, "effective_density_of_conduction_states_at_300_K_per_cm3": 8e+19, "conduction_bottom_at": "Γ", "distance_to_the_next_conduction_band_eV": 1.15, "hole_mass_mₑ": 1.7, "hole_masses_by_direction_mₑ": {"in the ab plane": 1.2, "along c": 9.2}, "hole_density_of_states_mass_mₑ": 3.6, "effective_density_of_valence_states_at_300_K_per_cm3": 1.7e+20, "valence_top_at": "zone-boundary point k = (0.5, 0.5, 0.5)", "distance_to_the_next_valence_band_eV": 0.14}, "ground_state": {"method": "r²SCAN", "program": "dft", "energy_above_hull_meV_per_atom": 28, "magnetic_order": "none"}, "notes_on_the_results": {"notes": ["Electrons, whose edge lies at Γ: 0.57 mₑ in the ab plane and 80 along c, with a harmonic mean of 0.85. Their density-of-states mass, with all bands and valleys, is 2.17 mₑ. At the edge's own wavevector, the next band lies 1.26 eV higher. Among the states within 0.1 eV of the edge, that vertical distance falls to about 1.15 eV."]}, "run_times": {"this_property": ["r²SCAN single point with band energies, 5 runs (8 atoms, 128 k-points): from 14 s (bands at 84 k-points) to 34 s (bands at 320 k-points) on 4 vCPUs (Intel Xeon), summing to 2.0 min.", "BoltzTraP2, band interpolation and Boltzmann transport (8 atoms, 4 bands, 545 irreducible k-points): 8 s on 4 vCPUs (Intel Xeon).", "Together these used 8.5 vCPU-minutes."]}}